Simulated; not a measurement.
{"formula": "BaSO3", "space_group": "Pm", "property": "relaxed structure and formation energy", "method": {"name": "r²SCAN", "program": "dft", "known_error": "On oxides and halides in our tests, it missed measured formation enthalpies by 0.07 eV per atom and volumes by 1% on average. Its competing phases and elements may have used any of our builds. Put on one zero, their energies agreed within 0.13 meV per atom in nine of ten, but about one magnetic run in fifty ended in another state."}, "notes": ["A learned potential took the relaxation's first steps, and DFT finished it. No distortion of lower symmetry was looked for, except any that an order of spins or orbitals brings, so the crystal may be unstable against one.", "The hull is built from a list of measured and predicted phases of these elements, in the same method. Most of those were relaxed by a learned potential and then loosely by DFT, which in a few left the potential's cell as it was.", "A label such as Ba1 counts that element's sites, in the structure's order.", "The formation energy is relative to bcc Ba, orthorhombic S₈ and O₂ molecules.", "The gap in r²SCAN is typically 20 to 30% too narrow, by our tests."], "structure": {"cell": {"a": 4.662, "b": 5.49, "c": 6.842, "beta": 107.72}, "sites": [["Ba", "1a", 0, 0, 0], ["Ba", "1b", 0.3023, 0.5, 0.5545], ["S", "1a", 0.7249, 0, 0.4558], ["S", "1b", 0.5004, 0.5, 0.0907], ["O", "1a", 0.3807, 0, 0.4061], ["O", "1b", 0.1924, 0.5, 0.1302], ["O", "2c", 0.4853, 0.279, 0.9504], ["O", "2c", 0.8289, 0.2204, 0.598]], "relaxed_in": "r²SCAN", "before_relaxation": {"source": "a calculated one from the Alexandria database", "space_group": "Pm", "cell": {"a": 4.713, "b": 5.57, "c": 7.026, "beta": 109.03}, "sites": [["Ba", "1a", 0, 0, 0], ["Ba", "1b", 0.2847, 0.5, 0.5577], ["S", "1a", 0.7041, 0, 0.4609], ["S", "1b", 0.5106, 0.5, 0.0942], ["O", "1a", 0.3587, 0, 0.411], ["O", "1b", 0.2122, 0.5, 0.1424], ["O", "2c", 0.4834, 0.2803, 0.9537], ["O", "2c", 0.8125, 0.2195, 0.6017]]}}, "values": {"formation_energy_eV_per_atom": -2.35, "energy_above_hull_meV_per_atom": 100, "cohesive_energy_eV_per_atom": 5.05, "band_gap_eV": 4.98, "gap_is_direct": false, "least_direct_gap_eV": 5.12, "density_g_per_cm3": 4.33, "volume_Å3_per_atom": 16.68, "magnetic_order": "none", "dimensions_of_bonding": 3, "is_polar": true, "nearest_neighbours_Å": {"S–O": 1.54, "Ba–O": 2.78}, "neighbours": {"Ba1": "9 O at 2.78 to 2.94 Å and 7 S at 3.53 to 3.84 Å", "Ba2": "9 O at 2.78 to 2.99 Å", "S1": "3 O at 1.54 Å and 7 Ba at 3.55 to 3.84 Å", "S2": "3 O at 1.54 Å", "O1, O2, O3 and O4": "1 S at 1.54 Å and 3 Ba at 2.78 to 2.99 Å"}, "shortest_distances_of_other_pairs_Å": {"Ba–S": 3.5}, "lowest_mixture_of_other_formulas": [{"formula": "BaSO4", "space_group": "Pnma", "share_of_atoms": 0.9, "formation_energy_eV_per_atom": -2.453, "structure_is_from": "the Materials Project"}, {"formula": "BaS", "space_group": "Fm-3m", "share_of_atoms": 0.1, "formation_energy_eV_per_atom": -2.428, "structure_is_from": "the Materials Project"}], "energy_above_that_mixture_meV_per_atom": 100}, "measured": ["Measured on BaSO3 (monoclinic, P21/m): density 4.44 g/cm³ (298 K).", "Measured on BaSO3 (P21/m): density 4.44 g/cm³.", "Measured on BaSO3 (P21/m): formation enthalpy -282.5 kcal/mol (298 K).", "Measured on BaSO3 (P21/m): formation enthalpy -282.6 kcal/mol (298 K)."], "notes_on_the_results": {"notes": ["Through its 9 O, each Ba shares edges with 8 Ba and 3 S, and corners with 2 Ba and 3 S. Through its 3 O, each S shares edges with 3 Ba, and corners with 3 Ba.", "Another structure of this formula, one from the Materials Project in space group P2_1/m, lies 14 meV per atom below the crystal. That structure has a formation energy of −2.364 eV per atom and 16.4 Å³ per atom, and is listed with 10 atoms in its primitive cell. On its own mesh of k-points, that structure's gap is 4.8 eV in r²SCAN.", "No moments survive from a start with parallel spins.", "The band gap is indirect, from the zone-boundary point k = (0.5, 0.5, −0.5) to the zone-boundary point k = (0.5, 0, −0.5). The least direct gap lies at a point near k = (0.5, 0.19, −0.5). Here k is in the reciprocal axes of the conventional cell."]}, "run_times": {"relaxation_and_ground_state": ["The learned potential PET-MAD, first guess at the structure, which DFT may not use (10 atoms): 17 s on 4 vCPUs (AMD EPYC).", "r²SCAN single point, 2 runs (10 atoms): 14 s (60 k-points, spin-polarised) and 26 s (240 k-points) on 4 vCPUs (AMD EPYC).", "r²SCAN relaxation (10 atoms, 60 k-points, 13 steps): 30 s on 4 vCPUs (AMD EPYC).", "r²SCAN single point with band energies (10 atoms, 60 k-points, bands at 128 k-points): 8 s on 16 vCPUs (AMD EPYC).", "r²SCAN single point with band energies, 2 runs (10 atoms, 60 k-points): 12 s (bands at 15 k-points) and 18 s (bands at 49 k-points) on 4 vCPUs (AMD EPYC).", "Together these used 9.9 vCPU-minutes."]}}